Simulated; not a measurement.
{"material": "amorphous SiO₂/largely crystalline HfO₂ with an oxide layer of 75% Ca and 25% W", "family": "dipole layers between amorphous silica and largely crystalline hafnia", "design": {"dopant": "W", "codopant": "Ca", "share": 75}, "added_cations_1e14_per_cm2": {"Ca": 5.44, "W": 1.81}, "method": "Learned potentials made this structure. NEP89 quenched the two films, and PET-MAD relaxed them, and then, with every mass set to 25 u, melted the middle of the stack at 5000 K, held it at 3200 K for 4.5 ps, cooled it to 1400 K in 9 ps and then to 100 K, and relaxed it. r²SCAN at 500 eV (PAW, Γ point, dipole correction) then relaxed it for up to 12 steps, towards 0.12 eV/Å. Atoms tagged 0 stayed where the potentials put them, and those tagged 2 moved as one body. The undoped stacks' and crystalline oxides' values were calculated beforehand in the DFT code, with the same PAW files. A threshold shift is the vacuum step of a blank, which is the same stack with a layer of HfO₂, less this stack's.", "check_against_measurements": "This method missed its check: for six elements, differences between mean shifts were 0.32 V off, where 0.25 was allowed and predicting no change gives 0.44. That supports a large change's direction, and not its size. The other quantities are unchecked. No measured shift was compared for Ca. No measured shift was compared for W.", "limits": "There is no silicon channel, gate metal or fixed charge, and the layer was put at the interface by hand. The potentials have no explicit long-range electrostatics. PET-MAD's energies favour large dipoles more than r²SCAN's do, so it probably exaggerates differences between layers. The slab's free faces can set its gap. The melt's height is fixed by an assumed volume for each oxide, which the added thickness mostly repeats.", "note": "This is one small glass. Its step scatters from glass to glass by 0.6 to 1.2 V, depending on the layer, so only the mean of many is a prediction. A state's shares are as the DFT code divides it among the atoms, and another division would give other shares.", "zero_of_the_shifts": "The blank only adds HfO₂ to HfO₂, which should shift nothing, yet its vacuum step lies 0.26 ± 0.05 V from that of the stack with no layer, for an unknown cause. So the zero of these shifts is unsure by about that much, and those from the blank were mostly more negative than the measured ones.", "threshold_shift_of_all_cells_V": {"mean": -0.67, "standard_error": 0.084, "cells": 128, "mean_from_the_stack_with_no_layer": -0.406}, "r2SCAN": {"vacuum_step_hafnia_less_silica_eV": -0.575, "slab_gap_eV": 3.668, "highest_filled_state_shares": {"O": 0.95, "Si": 0.0, "Hf": 0.05, "W": 0.0, "Ca": 0.0}, "lowest_empty_state_shares": {"O": 0.39, "Si": 0.01, "Hf": 0.03, "W": 0.53, "Ca": 0.03}, "threshold_shift_V": -0.975, "largest_force_left_eV_per_angstrom": 0.058, "dopants": {"Ca": {"effective_coordination_number": 4.99, "oxygen_bond_angstrom": 2.368, "share_of_its_oxygens_on_Si": 0.46, "share_of_its_oxygens_on_Hf": 0.58}, "W": {"effective_coordination_number": 4.64, "oxygen_bond_angstrom": 1.845, "share_of_its_oxygens_on_Si": 0.33, "share_of_its_oxygens_on_Hf": 0.11}}, "Si_O_Si_bridges": 42, "oxygens_on_one_Si": 12, "O_O_bonds": 0}, "structure_from_the_learned_potentials": {"cell_angstrom": [10.5, 10.5, 29.0], "elements": "O O Si O O O O O O O Si O O O Si Si O O Si Si O O Si Si O O Si O Si Si O Si Si Si Si Si O Si Si O Si O Si O O O O O Si O O O O O O Si O O O O O O O Si O O Si O O O O O Hf O O Hf O O O O O Hf Hf Hf O Hf O O O O Hf O O O Hf O O Hf Hf O O O O O O O Hf O O O Hf Hf Hf O O O O O O O O Hf O O O Hf Hf Hf O Hf O Hf O O Hf O O O O Hf Hf Hf O O O W Ca O O Ca O O O O Ca O Ca O Ca O W Ca O O", "tags": "01011101001011010000100101111100011100000000010100001111011111011111100021121221221111222221221111221121121221112112212122112112122221121122122111111111111111111111", "positions_angstrom": [[8.918, 8.432, 8.346], [3.061, 0.201, 12.203], [9.775, 1.052, 7.112], [7.601, 9.998, 9.999], [4.972, 9.214, 17.873], [5.444, 0.525, 11.077], [4.837, 8.443, 7.944], [9.387, 8.524, 11.112], [6.283, 1.078, 8.56], [0.777, 1.049, 6.525], [2.618, 4.16, 16.558], [5.702, 6.305, 5.516], [0.858, 10.462, 10.707], [4.883, 6.578, 9.948], [7.134, 6.383, 6.388], [0.28, 3.788, 15.166], [3.78, 4.45, 5.261], [2.109, 9.531, 5.4], [1.842, 8.138, 6.242], [5.511, 2.351, 7.914], [3.511, 6.64, 13.62], [2.535, 3.349, 7.214], [4.111, 5.93, 5.912], [7.933, 3.744, 10.358], [6.579, 3.515, 7.692], [1.65, 2.96, 17.038], [0.608, 1.304, 9.851], [0.764, 5.093, 11.762], [0.608, 0.8, 14.816], [8.343, 8.577, 9.874], [4.159, 5.885, 7.535], [8.142, 3.76, 7.414], [2.794, 3.078, 8.784], [9.766, 5.095, 12.459], [1.557, 3.705, 11.27], [1.495, 10.045, 12.148], [8.94, 2.442, 6.813], [2.239, 0.499, 6.098], [9.228, 8.556, 6.756], [8.087, 7.658, 5.986], [5.133, 6.892, 8.379], [8.111, 5.044, 6.388], [3.501, 2.99, 5.95], [4.367, 2.756, 8.983], [4.866, 2.257, 6.44], [0.406, 2.587, 10.844], [2.849, 6.98, 5.593], [6.667, 4.752, 10.425], [3.508, 9.333, 8.274], [3.264, 0.193, 7.38], [6.653, 6.576, 7.93], [2.259, 8.384, 7.81], [9.752, 0.728, 15.697], [2.628, 3.266, 12.334], [9.925, 4.542, 13.994], [4.26, 9.938, 11.333], [0.204, 7.961, 6.298], [2.279, 4.203, 9.841], [7.471, 2.195, 10.529], [4.654, 8.562, 12.033], [1.636, 8.469, 12.392], [0.959, 2.417, 14.586], [8.663, 4.085, 8.924], [6.722, 0.823, 10.102], [3.544, 9.562, 9.874], [9.073, 6.497, 12.622], [6.271, 6.253, 10.839], [1.981, 1.712, 9.103], [8.835, 4.073, 11.641], [9.102, 10.183, 6.503], [2.8, 1.732, 5.168], [9.939, 0.973, 8.732], [10.36, 8.217, 23.406], [4.599, 0.926, 15.96], [1.977, 0.117, 15.379], [6.86, 2.97, 23.408], [1.704, 5.563, 20.164], [1.613, 4.263, 23.78], [3.36, 1.494, 22.019], [5.145, 5.02, 20.052], [10.358, 9.469, 21.822], [3.36, 2.968, 23.406], [3.641, 9.692, 16.384], [10.365, 9.857, 19.622], [7.078, 2.779, 16.287], [8.604, 6.811, 18.355], [8.61, 1.824, 23.832], [3.36, 6.745, 22.02], [6.861, 6.744, 22.02], [8.608, 9.513, 23.78], [8.61, 5.632, 22.308], [8.523, 0.033, 20.187], [10.361, 6.747, 22.016], [1.609, 1.822, 23.83], [5.286, 2.374, 17.068], [7.05, 5.271, 18.032], [2.337, 7.916, 16.654], [10.394, 4.371, 19.7], [3.36, 8.218, 23.407], [5.11, 1.822, 23.832], [1.692, 0.335, 20.235], [7.58, 0.235, 17.563], [10.359, 1.496, 22.02], [2.971, 5.2, 17.787], [9.641, 8.577, 18.274], [5.11, 7.072, 23.832], [3.296, 4.26, 19.725], [6.859, 9.468, 21.824], [10.359, 4.219, 21.826], [10.43, 0.938, 18.302], [6.778, 9.904, 19.248], [8.725, 1.918, 17.258], [6.861, 8.217, 23.407], [4.011, 3.623, 15.928], [1.399, 8.451, 19.625], [5.106, 4.263, 23.781], [8.606, 4.264, 23.782], [9.64, 3.556, 16.269], [6.86, 1.495, 22.02], [3.619, 7.41, 19.211], [8.612, 7.072, 23.832], [5.11, 0.382, 22.307], [5.065, 10.486, 20.186], [2.76, 10.434, 18.054], [3.36, 4.218, 21.822], [1.832, 1.631, 18.539], [7.01, 4.077, 19.616], [1.609, 0.382, 22.305], [8.942, 3.16, 18.95], [5.11, 5.632, 22.308], [5.109, 9.512, 23.78], [8.608, 0.383, 22.307], [6.86, 4.217, 21.824], [10.499, 5.83, 18.278], [3.406, 9.353, 19.661], [1.608, 9.513, 23.778], [8.645, 5.459, 20.188], [7.088, 8.023, 13.665], [3.36, 9.467, 21.823], [10.36, 2.968, 23.408], [1.792, 6.984, 18.38], [1.609, 5.633, 22.308], [1.609, 7.072, 23.832], [1.482, 3.091, 19.869], [8.345, 6.972, 16.46], [5.193, 7.295, 13.887], [7.727, 4.963, 15.705], [7.288, 7.403, 10.339], [5.702, 6.273, 15.245], [8.692, 9.192, 16.183], [0.598, 0.302, 13.262], [5.81, 6.215, 12.365], [6.348, 2.418, 18.837], [7.067, 7.968, 19.062], [5.34, 6.882, 17.89], [4.637, 8.751, 14.84], [1.516, 7.444, 14.538], [9.894, 8.44, 14.32], [2.974, 6.947, 11.436], [1.545, 4.862, 15.475], [8.721, 8.487, 12.943], [3.27, 1.986, 13.975], [3.75, 2.657, 18.594], [8.339, 10.17, 12.921]]}, "structure_after_r2SCAN": {"cell_angstrom": [10.5, 10.5, 29.0], "elements": "O O Si O O O O O O O Si O O O Si Si O O Si Si O O Si Si O O Si O Si Si O Si Si Si Si Si O Si Si O Si O Si O O O O O Si O O O O O O Si O O O O O O O Si O O Si O O O O O Hf O O Hf O O O O O Hf Hf Hf O Hf O O O O Hf O O O Hf O O Hf Hf O O O O O O O Hf O O O Hf Hf Hf O O O O O O O O Hf O O O Hf Hf Hf O Hf O Hf O O Hf O O O O Hf Hf Hf O O O W Ca O O Ca O O O O Ca O Ca O Ca O W Ca O O", "tags": "01011101001011010000100101111100011100000000010100001111011111011111100021121221221111222221221111221121121221112112212122112112122221121122122111111111111111111111", "positions_angstrom": [[8.918, 8.432, 8.346], [3.068, 0.252, 12.167], [9.775, 1.052, 7.112], [7.623, 10.046, 9.98], [5.015, 9.505, 17.661], [5.449, 0.554, 11.067], [4.837, 8.443, 7.944], [9.438, 8.588, 11.036], [6.283, 1.078, 8.56], [0.777, 1.049, 6.525], [2.728, 4.463, 16.308], [5.702, 6.305, 5.516], [0.872, 10.481, 10.673], [4.889, 6.585, 9.945], [7.134, 6.383, 6.388], [0.353, 4.018, 15.074], [3.78, 4.45, 5.261], [2.109, 9.531, 5.4], [1.842, 8.138, 6.242], [5.511, 2.351, 7.914], [3.525, 6.749, 13.597], [2.535, 3.349, 7.214], [4.111, 5.93, 5.912], [7.94, 3.77, 10.366], [6.579, 3.515, 7.692], [1.74, 3.238, 16.7], [0.61, 1.324, 9.839], [0.728, 5.155, 11.68], [0.629, 1.072, 14.664], [8.345, 8.62, 9.854], [4.159, 5.885, 7.535], [8.142, 3.76, 7.414], [2.794, 3.078, 8.784], [9.734, 5.187, 12.386], [1.533, 3.772, 11.198], [1.509, 10.1, 12.117], [8.94, 2.442, 6.813], [2.239, 0.499, 6.098], [9.228, 8.556, 6.756], [8.087, 7.658, 5.986], [5.133, 6.892, 8.379], [8.111, 5.044, 6.388], [3.501, 2.99, 5.95], [4.367, 2.756, 8.983], [4.866, 2.257, 6.44], [0.405, 2.62, 10.812], [2.849, 6.98, 5.593], [6.705, 4.813, 10.427], [3.508, 9.333, 8.274], [3.264, 0.193, 7.38], [6.653, 6.576, 7.93], [2.259, 8.384, 7.81], [9.774, 0.998, 15.537], [2.672, 3.395, 12.208], [9.929, 4.835, 13.968], [4.257, 9.979, 11.309], [0.204, 7.961, 6.298], [2.232, 4.247, 9.755], [7.448, 2.234, 10.532], [4.676, 8.596, 11.979], [1.659, 8.526, 12.354], [0.899, 2.678, 14.314], [8.663, 4.085, 8.924], [6.725, 0.852, 10.103], [3.538, 9.583, 9.862], [8.945, 6.55, 12.416], [6.278, 6.3, 10.853], [1.989, 1.714, 9.097], [8.85, 4.058, 11.653], [9.102, 10.183, 6.503], [2.8, 1.732, 5.168], [9.939, 0.973, 8.732], [10.43, 8.578, 23.154], [4.694, 1.192, 15.717], [2.056, 0.53, 15.238], [6.93, 3.331, 23.156], [1.768, 5.905, 19.916], [1.683, 4.624, 23.528], [3.43, 1.855, 21.767], [5.216, 5.359, 19.78], [10.428, 9.83, 21.57], [3.43, 3.329, 23.154], [3.698, 9.972, 16.177], [10.429, 10.213, 19.374], [7.144, 3.089, 16.036], [8.667, 7.16, 18.135], [8.68, 2.185, 23.581], [3.43, 7.106, 21.769], [6.931, 7.105, 21.768], [8.678, 9.874, 23.528], [8.68, 5.993, 22.056], [8.593, 0.392, 19.94], [10.431, 7.108, 21.765], [1.679, 2.183, 23.579], [5.374, 2.656, 16.816], [7.157, 5.58, 17.81], [2.362, 8.241, 16.442], [10.456, 4.712, 19.459], [3.43, 8.58, 23.156], [5.18, 2.183, 23.58], [1.759, 0.698, 19.982], [7.589, 0.532, 17.352], [10.429, 1.857, 21.768], [3.028, 5.512, 17.534], [9.69, 8.928, 18.042], [5.18, 7.433, 23.58], [3.367, 4.6, 19.471], [6.929, 9.829, 21.572], [10.429, 4.58, 21.574], [10.5, 1.301, 18.073], [6.839, 10.214, 19.061], [8.734, 2.225, 17.123], [6.931, 8.578, 23.155], [4.106, 3.906, 15.673], [1.464, 8.806, 19.38], [5.176, 4.624, 23.529], [8.676, 4.625, 23.53], [9.732, 3.821, 16.204], [6.93, 1.856, 21.768], [3.665, 7.72, 18.987], [8.682, 7.433, 23.581], [5.18, 0.743, 22.055], [5.122, 10.839, 19.938], [2.842, 10.757, 17.831], [3.43, 4.58, 21.57], [1.912, 1.957, 18.274], [7.089, 4.406, 19.389], [1.679, 0.744, 22.053], [8.995, 3.47, 18.806], [5.18, 5.994, 22.056], [5.179, 9.874, 23.529], [8.678, 0.744, 22.055], [6.93, 4.578, 21.572], [10.559, 6.162, 18.023], [3.473, 9.673, 19.43], [1.678, 9.874, 23.526], [8.718, 5.819, 19.943], [7.094, 8.082, 13.604], [3.43, 9.828, 21.571], [10.43, 3.329, 23.156], [1.838, 7.315, 18.172], [1.679, 5.994, 22.056], [1.679, 7.433, 23.58], [1.549, 3.446, 19.568], [8.362, 7.307, 16.258], [5.196, 7.439, 13.835], [7.798, 5.275, 15.502], [7.259, 7.49, 10.353], [5.679, 6.5, 15.263], [8.638, 9.519, 15.938], [0.587, 0.376, 13.192], [5.792, 6.25, 12.368], [6.455, 2.744, 18.571], [7.124, 8.284, 18.864], [5.416, 7.167, 17.704], [4.673, 8.972, 14.664], [1.496, 7.501, 14.455], [9.892, 8.485, 14.183], [2.993, 6.973, 11.422], [1.618, 5.14, 15.247], [8.714, 8.541, 12.838], [3.346, 2.184, 13.884], [3.822, 3.002, 18.328], [8.312, 10.221, 12.833]]}, "run_times": ["melt and quench of 2 cells with the learned potential PET-MAD, 64 runs (164 atoms): 2,000 to 4,723 s each on 4 vCPUs (AMD EPYC, Intel Xeon).", "r²SCAN relaxation, 128 runs (164 atoms): 108 to 701 s each on 16 vCPUs (AMD EPYC, Intel Xeon).", "HSE06 single point, 4 runs (164 atoms): 412 to 460 s each on 16 vCPUs (AMD EPYC)."]}